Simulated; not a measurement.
{"formula": "Sr2B2O5", "space_group": "P-1", "property": "electric field gradients and quadrupole couplings", "method": {"name": "r²SCAN", "program": "dft", "known_error": "In our tests on 74 crystals, 83 quadrupole couplings of various elements lay typically 10% from the measured ones, and within 25% four times in five, though small ones can be far off."}, "notes": ["The gradients are for atoms at rest. Vzz is the tensor's principal value of largest size. A coupling is the size of eQVzz/h, for the isotope's tabulated quadrupole moment Q (Stone, IAEA, INDC(NDS)-0833, 2021). A site's number counts its element's sites in the structure's order.", "The remaining notes are on the crystal's structure and ground state.", "The gap in r²SCAN is typically 20 to 30% too narrow, by our tests."], "caution": "The crystal's structure or ground state is in some doubt; see the notes after the results.", "structure": {"cell": {"a": 3.87, "b": 6.471, "c": 10.507, "alpha": 106.22, "beta": 90.53, "gamma": 91.65}, "sites": [["Sr", "2i", 0.2194, 0.3324, 0.0831], ["Sr", "2i", 0.2524, 0.7647, 0.6111], ["B", "2i", 0.3284, 0.3449, 0.6708], ["B", "2i", 0.3288, 0.8753, 0.1959], ["O", "2i", 0.2185, 0.0802, 0.2209], ["O", "2i", 0.2487, 0.3305, 0.5423], ["O", "2i", 0.2721, 0.5257, 0.7701], ["O", "2i", 0.2893, 0.7223, 0.078], ["O", "2i", 0.4919, 0.1642, 0.6939]], "relaxed_in": "r²SCAN", "starting_structure": "a guess, made by putting other elements into another crystal's structure, and relaxing or resizing it with learned potentials"}, "values": {"sites": {"Sr1": {"Vzz_1e21_V_per_m2": 6.9, "asymmetry": 0.36, "isotope": "87Sr", "quadrupole_coupling_size_MHz": 50.9, "highest_NQR_line_MHz": 8.39}, "Sr2": {"Vzz_1e21_V_per_m2": 5.32, "asymmetry": 0.42, "isotope": "87Sr", "quadrupole_coupling_size_MHz": 39.3, "highest_NQR_line_MHz": 6.45}, "B1": {"Vzz_1e21_V_per_m2": 2.62, "asymmetry": 0.46, "Vzz_axis": "at 88° to its shortest bond (to O)", "isotope": "11B", "quadrupole_coupling_size_MHz": 2.57, "highest_NQR_line_MHz": 1.33}, "B2": {"Vzz_1e21_V_per_m2": 2.6, "asymmetry": 0.52, "Vzz_axis": "at 89° to its shortest bond (to O)", "isotope": "11B", "quadrupole_coupling_size_MHz": 2.55, "highest_NQR_line_MHz": 1.33}, "O1": {"Vzz_1e21_V_per_m2": -6.1, "asymmetry": 0.53, "isotope": "17O", "quadrupole_coupling_size_MHz": 3.77, "highest_NQR_line_MHz": 1.08}, "O2": {"Vzz_1e21_V_per_m2": -6.0, "asymmetry": 0.57, "isotope": "17O", "quadrupole_coupling_size_MHz": 3.72, "highest_NQR_line_MHz": 1.06}, "O3": {"Vzz_1e21_V_per_m2": -6.21, "asymmetry": 0.59, "isotope": "17O", "quadrupole_coupling_size_MHz": 3.85, "highest_NQR_line_MHz": 1.09}, "O4": {"Vzz_1e21_V_per_m2": -6.12, "asymmetry": 0.64, "isotope": "17O", "quadrupole_coupling_size_MHz": 3.79, "highest_NQR_line_MHz": 1.06}, "O5": {"Vzz_1e21_V_per_m2": 8.69, "asymmetry": 0.56, "isotope": "17O", "quadrupole_coupling_size_MHz": 5.38, "highest_NQR_line_MHz": 1.53}}}, "ground_state": {"method": "r²SCAN", "program": "dft", "energy_above_hull_meV_per_atom": 12, "magnetic_order": "none"}, "notes_on_the_results": {"notes": ["By Löwdin's projections, B1's p orbital along the axis of Vzz holds 0.54 electrons, and the two across it 0.64 each on average; B2's p orbital along the axis of Vzz holds 0.54 electrons, and the two across it 0.64 each on average. These counts move charge from anions to cations, so they compare only between sites with like neighbours, and to about 0.03 electron. In our tests an imbalance of under 0.2 electron followed the gradient poorly.", "The remaining notes are on the crystal's structure and ground state.", "Another structure of this formula, a measured one (COD 1510800) in space group P2_1/c, lies 8 meV per atom below the crystal."]}, "run_times": {"this_property": ["r²SCAN single point with electric field gradients (18 atoms, 150 k-points): 7 s on 16 vCPUs (AMD EPYC).", "r²SCAN single point (18 atoms, 150 k-points): 12 s on 16 vCPUs (AMD EPYC).", "Together these used 5.1 vCPU-minutes."]}}